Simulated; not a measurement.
{"material": "amorphous Hf₅₉Zr₄₁ oxynitride with 27% N", "nominal_atomic_percent": {"Hf": 21.36, "N": 17.22, "O": 46.57, "Zr": 14.84}, "how_its_cells_were_made": "The learned potential PET-MAD-S 1.6 cooled 6 melts of about 102 atoms (starting temperature 4100 to 4500 K) at 90 to 300 K/ps, with its pressure corrected to DFT's, to 45% of their starting temperature, and then to 300 K in a few ps. VASP, in r²SCAN+rVV10 without spin, then relaxed each glass's atoms and volume at 0 K. Springs kept the hot anions from pairing. So fast a quench leaves more disorder than a real glass has, and the composition may really crystallise or unmix.", "cell": "Number 1 of 6. One cell's values scatter about the glass's.", "atoms_in_the_cell": {"Hf": 22, "N": 18, "O": 47, "Zr": 15}, "structure": {"method": "A learned potential's quench, last relaxed in r²SCAN+rVV10 by our DFT code.", "cubic_cell_side_angstrom": 10.998, "positions_angstrom": {"Hf": [[3.61, 3.79, 8.38], [7.34, 10.1, 10.52], [0.25, 3.77, 8.85], [2.87, 8.88, 5.07], [9.37, 5.93, 6.46], [0.54, 5.74, 2.99], [6.67, 3.52, 5.41], [1.36, 8.82, 7.87], [4.69, 9.39, 8.08], [10.2, 8.39, 4.85], [6.81, 2.11, 2.21], [9.55, 2.57, 3.62], [5.6, 6.51, 10.42], [4.56, 6.4, 6.46], [1.28, 6.09, 5.93], [10.96, 9.88, 10.49], [1.38, 6.14, 10.77], [4.4, 6.67, 2.62], [2.36, 0.68, 7.96], [3.54, 3.99, 4.69], [3.11, 8.84, 10.92], [4.13, 0.75, 4.79]], "N": [[10.32, 6.09, 4.66], [1.59, 4.58, 1.27], [3.9, 4.68, 2.84], [1.37, 8.11, 9.87], [10.6, 2.83, 10.71], [10.51, 5.47, 10.07], [10.3, 1.83, 5.35], [3.24, 8.11, 7.05], [3.1, 5.03, 6.65], [5.44, 3.36, 7.39], [5.93, 6.1, 1.38], [0.09, 7.65, 6.86], [10.8, 10.09, 3.67], [9.24, 10.94, 0.13], [1.85, 10.5, 6.29], [7.23, 7.98, 10.75], [7.63, 3.35, 3.65], [1.26, 7.77, 4.22]], "O": [[5.67, 10.81, 9.35], [9.79, 2.36, 8.3], [0.34, 1.7, 2.82], [10.47, 8.96, 1.23], [0.04, 4.91, 7.13], [8.16, 2.89, 0.81], [7.99, 4.45, 6.73], [3.83, 7.07, 4.65], [7.14, 2.59, 9.24], [1.66, 10.18, 0.65], [5.9, 7.96, 3.21], [3.46, 8.49, 2.09], [4.05, 1.82, 9.04], [6.45, 9.01, 7.35], [4.67, 8.25, 9.74], [4.66, 9.76, 4.65], [7.33, 1.61, 6.31], [1.12, 7.13, 1.6], [5.02, 2.52, 4.8], [5.66, 6.2, 8.16], [5.45, 5.11, 5.17], [10.26, 4.13, 2.44], [7.63, 5.28, 10.22], [2.09, 4.71, 9.48], [8.47, 7.67, 5.83], [2.53, 10.54, 3.62], [8.09, 0.14, 8.6], [2.56, 2.06, 4.76], [5.24, 2.76, 1.11], [4.82, 4.54, 9.93], [8.79, 8.41, 3.29], [3.53, 6.51, 0.34], [6.7, 0.85, 0.4], [1.66, 4.81, 4.35], [5.43, 0.71, 3.1], [2.88, 2.23, 0.49], [4.42, 10.35, 0.72], [7.13, 9.67, 1.69], [9.09, 6.41, 1.23], [9.5, 10.06, 6.3], [4.42, 0.35, 6.89], [3.08, 10.2, 9.16], [1.8, 2.61, 8.02], [8.52, 1.01, 2.85], [8.44, 6.75, 8.16], [9.5, 8.86, 9.33], [0.64, 10.77, 8.72]], "Zr": [[8.41, 8.81, 7.48], [1.02, 2.66, 1.18], [9.19, 10.17, 2.3], [8.83, 1.73, 10.17], [4.67, 1.16, 10.91], [6.84, 4.49, 8.46], [6.06, 1.42, 7.94], [9.2, 1.03, 6.86], [5.19, 9.76, 2.6], [7.43, 7.48, 1.87], [9.33, 4.48, 0.63], [9.0, 7.0, 10.07], [0.9, 0.66, 4.61], [3.77, 4.22, 0.89], [1.22, 9.07, 2.45]]}}, "density": {"method": "The volume that VASP's r²SCAN+rVV10 gave after the learned potential's quench.", "known_error": "It was 4% from the measured density (root mean square) in 45 oxide glasses and dense films.", "g_per_cm3": 7.86}, "thermal_conductivity": {"method": "Calculated by the harmonic theory of Allen and Feldman, in r²SCAN+rVV10 without spin, by our plane-wave PAW DFT code. That relaxed the cell's atoms again at its volume, to 0.003 eV/Å, and found its force constants by perturbation theory, at 500 eV and Γ. They were interpolated to 4×4×4 wavevectors, with the long-ranged forces of the Born charges. A mode's diffusivity sums its couplings to the others by the heat flux, and we gave that sum's delta function a Gaussian's standard deviation of 1.1 meV, which is four spacings of the lower half of the modes. The modes have Bose–Einstein statistics, and the structure is frozen at every temperature. Anharmonicity, the long free paths of sound waves, any electrons' heat and a film's interfaces are left out.", "known_error": "It usually reads low, and it failed its check on films. For about 55 bulk oxide glasses at room temperature, it gave a median 0.8 of the measured value, and 0.65 to 1.1 for eight in ten. About a quarter of those were measured as diffusivities, which we multiplied by our own heat capacities. For 19 oxide and nitride films the median was 0.8 too, but that range was 0.5 to 1.6, and it predicted the changes between one laboratory's films no better than assuming none. In–Zn and In–Ga–Zn oxides read 0.45 to 0.75, and no oxide of Hf or Zr could be checked. Other temperatures are nearly unchecked, and the cold values can be much lower still, as Si₃N₄'s was at 100 K.", "at_300_k_w_per_m_k": 0.819, "along_x_y_and_z_at_300_k_w_per_m_k": [0.841, 0.824, 0.793], "by_temperature_w_per_m_k": {"100 K": 0.415, "150 K": 0.566, "200 K": 0.679, "250 K": 0.761, "300 K": 0.819, "400 K": 0.892, "500 K": 0.933, "600 K": 0.958}}, "dielectric_response": {"method": "Perturbation theory in r²SCAN+rVV10 by our DFT code, on a shifted 2×2×2 mesh, with the ions' part from the harmonic modes at Γ. One soft mode can dominate that part in a cell.", "known_error": "These weren't themselves checked against measurements. In 356 oxide cells both constants were a median 2% above those of a method in VASP, whose static constant erred by about 25% against measured oxides. That one was 1.6 to 1.8 times too high for five of nine films with much La or Zr, and only 0.4 to 0.6 of the four highest measured constants, those of Nb₂O₅, SrTa₂O₆, LaLuO₃ and a bismuth borate.", "electronic_dielectric_constant": 5.33, "static_dielectric_constant": 24.2, "mean_born_charges_e": {"Hf": 4.93, "N": -3.25, "O": -2.66, "Zr": 5.0}}, "notes_on_the_results": {"remarks": ["3 of the 6 melts showed Bragg peaks at first, and ended amorphous only when cooled again, faster."]}, "run_times": ["r²SCAN+rVV10 relaxation, perturbation theory with a field and Allen–Feldman sums in our DFT code (102 atoms): 781 s on 16 vCPUs (AMD EPYC)."]}